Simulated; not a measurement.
{"formula": "MgCoP2O7", "space_group": "C2", "property": "band gap and magnetic moments under pressure", "method": {"name": "r²SCAN+U (U = 2.3 eV on Co), from cells of slightly less and more volume with the shape and atoms relaxed, at 0 K", "program": "dft", "known_error": "In our tests of r²SCAN on nine mostly stiff crystals without moments, the gap's dE/d ln V was on average 1.0 eV from the measured one and its dE/dP 7 meV per GPa, though a soft crystal's error per GPa can be many times that, and those tests say nothing of a magnet's slopes."}, "notes": ["The remaining notes are on the crystal's structure and ground state.", "In our tests on oxides, the gap in r²SCAN with a U missed measured ones by 0.5 eV on average, and was about as often too wide as too narrow.", "r²SCAN+U can choose the wrong magnetic order, or give one to a crystal that really has none."], "caution": "Some of these results are doubtful; see the notes after them.", "values": {"gap_slope_with_pressure_meV_per_GPa": -2.4, "gap_slope_with_log_volume_eV": 0.32, "least_direct_gap_slope_with_log_volume_eV": 0.19, "log_moment_slope_with_log_volume": 0.0, "hydrostatic_bulk_modulus_GPa": 131}, "structure": {"cell": {"a": 6.492, "b": 8.298, "c": 4.509, "beta": 103.4}, "sites": [["Mg", "2a", 0, 0, 0], ["Co", "2a", 0, 0.6224, 0], ["P", "4c", 0.2183, 0.3165, 0.4072], ["O", "2b", 0, 0.3363, 0.5], ["O", "4c", 0.1212, 0.8126, 0.2872], ["O", "4c", 0.2154, 0.1629, 0.2242], ["O", "4c", 0.2364, 0.4671, 0.2195]], "relaxed_in": "r²SCAN+U (U = 2.3 eV on Co)", "starting_structure": "a calculated one from the Materials Project"}, "ground_state": {"method": "r²SCAN+U", "program": "dft", "energy_above_hull_meV_per_atom": 5, "band_gap_eV": 3.88, "magnetic_order": "antiferromagnetic"}, "notes_on_the_results": {"notes": ["With 2% less and more volume (steps of 0.02 in ln V), and the shape and atoms relaxed, in the same magnetic order, the pressure changes by +2.76 and −2.49 GPa, which is a bulk modulus of 131 GPa. Each 1% of volume changes a by 0.39%, b by 0.37% and c by 0.30%, and the angles too.", "The r²SCAN+U gap changes by −10 meV when squeezed and by +3 meV when stretched, so dE/d ln V is 0.32 eV and dE/dP is −2.4 meV per GPa. The two sides differ, so that slope is rough.", "The least direct gap changes by −5 meV when squeezed and by +3 meV when stretched, so its dE/d ln V is 0.19 eV and its dE/dP is −1.4 meV per GPa.", "The integral of the spin density's size, which is 0.27 μB per atom, changes by −0.01% when squeezed and by +0.01% when stretched, so d ln m/d ln V is 0.00.", "Its elastic constants didn't settle whether the structure is mechanically stable, and these results are for it with its symmetry kept.", "A slope of under 1 eV in the volume is within the method's error, so even its sign is unsure."]}, "run_times": {"this_property": ["r²SCAN+U relaxation in a fixed cell, 7 runs (22 atoms, 192 k-points, spin-polarised): from 39 s (2 steps) to 1.8 min (5 steps) on 16 vCPUs (AMD EPYC), summing to 8.3 min.", "r²SCAN+U single point with band energies, 3 runs (22 atoms, 192 k-points, bands at 56 k-points, spin-polarised): 31 to 34 s each on 16 vCPUs (AMD EPYC), summing to 97 s.", "Together these used 2.7 vCPU-hours."]}}